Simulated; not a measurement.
{"formula": "AgGaO2", "space_group": "P6_3/mmc", "property": "surface energy and band edges", "of": {"face": "(1 0 -1 1)", "terminations": ["O, with Ag (out of AgO) at 0.43 Å and Ga at 0.64 Å beneath it as cut", "O (out of AgO), with Ga at 1.05 Å beneath it as cut"]}, "method": {"name": "r²SCAN on a slab", "program": "dft"}, "notes": ["The cut isn't flat, but goes round some atoms.", "The slab's two sides differ, so its energy and stress are their means, and any pair of numbers is in the order of the terminations.", "The slab is bare and stoichiometric. A learned potential (PET-OMat) chose its cut.", "The remaining notes are on the crystal's structure and ground state.", "r²SCAN puts Cu's and Ag's filled d levels too high, so such a compound's gap is typically 0.8 to 1.5 eV too narrow, and can close."], "caution": "Some of these results are doubtful; see the notes after them.", "structure": {"cell": {"a": 2.984, "c": 12.418}, "sites": [["Ag", "2c", "1/3", "2/3", 0.25], ["Ga", "2a", 0, 0, 0], ["O", "4f", "1/3", "2/3", 0.0808]], "relaxed_in": "r²SCAN", "starting_structure": "a calculated one from the Open Quantum Materials Database", "slab": {"atoms": 56, "thickness_A": 17.7, "surface_cell": {"a": 2.98, "b": 12.77, "gamma": 83.3}}}, "values": {"mean_surface_energy_J_per_m2": null, "ionisation_energy_eV": null, "electron_affinity_eV": null}, "ground_state": {"method": "r²SCAN", "program": "dft", "energy_above_hull_meV_per_atom": 0, "magnetic_order": "none"}, "notes_on_the_results": {"notes": ["As cut, the slab has an electric field inside, from a polar cut or from charge that passes between its sides, and it wasn't relaxed. Another termination of this face needn't have one. Such a field tilts a slab's levels, and makes its energy depend on its thickness. So its figures are unreliable, and none is given as a value.", "The cut breaks 10.6 Ga–O (1.99 Å) and 2.6 Ag–O (2.10 Å) bonds per nm², besides 10.6 Ag–Ag (2.98 Å) contacts, for the two new faces together."], "on_the_method": {"known_error": "None applies, since it gives no value."}}, "run_times": {"this_property": ["The learned potential PET-OMat, first guess at the structure, which DFT may not use (8 atoms): 8 s on 4 vCPUs (AMD EPYC).", "The learned potential PET-OMat, screening and relaxations of candidate slabs, 3 runs (at most 128 atoms): from 85 s (1 face) to 7.3 min (13 faces) on 16 vCPUs, summing to 10 min.", "r²SCAN relaxation in a fixed cell, 6 runs (cell with vacuum): from 14 s (32 atoms, 12 k-points, 4 steps) to 92 s (112 atoms, 8 k-points, 5 steps) on 16 vCPUs (AMD EPYC), summing to 5.0 min.", "r²SCAN single point, 10 runs (cell with vacuum): from 14 s (88 atoms, 2 k-points) to 3.5 min (56 atoms, 95 k-points) on 16 vCPUs, summing to 11 min.", "r²SCAN single point, 6 runs: from 8 s (8 atoms, 140 k-points) to 78 s (8 atoms, 2,470 k-points) on 4 vCPUs, summing to 2.8 min.", "r²SCAN single point with band energies, 3 runs (cell with vacuum): from 40 s (48 atoms, 30 k-points, bands at 27 k-points) to 2.6 min (136 atoms, 6 k-points, bands at 14 k-points) on 16 vCPUs, summing to 5.5 min.", "r²SCAN single point with band energies, 2 runs (8 atoms, bands at 1 k-point): 5 s (243 k-points) and 5 s (98 k-points) on 4 vCPUs (Intel Xeon).", "HSE06 single point with band energies (8 atoms, 243 k-points, bands at 2 k-points): 17 s on 16 vCPUs (AMD EPYC).", "HSE06 single point with band energies (8 atoms, 243 k-points, bands at 1 k-point): 16 s on 16 vCPUs (AMD EPYC).", "HSE06 single point, 3 runs (cell with vacuum): from 69 s (32 atoms, 12 k-points) to 4.9 min (80 atoms, 6 k-points) on 16 vCPUs, summing to 7.9 min.", "Together these used 11 vCPU-hours.", "These runs were for 4 cuts of its faces together."]}}